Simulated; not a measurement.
{"property": "capture of carriers at a defect's level", "host": "rutile SnO₂", "formula": "SnO2", "space_group": "P4_2/mnm", "defect": "Fe on a site of Sn", "symbol": "Fe_Sn", "level": "(+1/0)", "series": ["Capture at the levels of Fe_Sn in rutile SnO₂", "Capture at the (+1/0) level of Fe_Sn in rutile SnO₂, alone and with a neighbouring defect", "Capture at the (+1/0) level of defects on a site of Sn in rutile SnO₂", "Capture at the (+1/0) level of Fe on a cation's site, in several hosts"], "method": "Every value is calculated by DFT, and not measured, in our plane-wave PAW DFT code. Each is under its method's name: the screened hybrid HSE06; DD-r²SCAN, which is r²SCAN with a share of 1/ε∞ = 0.243 of unscreened exact exchange; the middle-range hybrid HISS; or plain r²SCAN, whose gap is too narrow. The cell has 120 sites, on r²SCAN's lattice, with one mean-value k-point and smooth cutoffs centred on 510 eV (HSE06 and HISS) and 540 eV (DD-r²SCAN and r²SCAN). Each charge's start came from a search of many sites, shapes and spins in r²SCAN and HSE06. HSE06 relaxed those starts. To find two states that a downhill path joins, one charge's structure is then given the other charge and relaxed. Each method relaxed both states at those spins, and followed each along the line through the minima, with closed shells kept unpolarised. Lower electronic states were searched for at both minima's structures, and not at the other points. The points take a looser SCF tolerance than the default, which moved a test's energy by under 0.2 meV. Where the carrier leaves its orbital on the defect, the difference of the two curves is extended as a straight line. Levels have Kumagai and Oba's correction (Phys. Rev. B 89, 195205), and count from that method's own band edges. The ions beyond the cell are added, as a second vibration that a point charge displaces, to the relaxation energies, Huang–Rhys factors, light, barriers and cross-sections. Cross-sections follow Alkauskas, Yan and Van de Walle (Phys. Rev. B 90, 075202), on each method's anharmonic curves. All take HSE06's electron–phonon coupling with the bands within 26 meV of the edge, uncorrected for the cell's charge, and a point charge's Sommerfeld factor at HSE06's harmonic mean mass. That analysis is by our own code. There is no spin–orbit coupling, dispersion term, vibrational entropy or narrowing of the gap by vibrations.", "lab_check": {"result": "This kind missed most of the marks that were set before it was compared with measurements. Only its levels passed. The figures are HSE06's, mostly for Si, Ge and GaN, and no gate oxide or silicon nitride was checked.", "levels": "Passed in HSE06 and DD-r²SCAN, and missed in the other two. 55 of 57 were found, and missed by 0.13 eV on average (10% of the gap), and by up to 0.67. DD-r²SCAN's missed by 0.13, HISS's by 0.18 and r²SCAN's by 0.28. Differences within a host missed by 0.14 eV, which is 90% of their mean size, though those over 0.2 eV had the right sign in 93% of pairs. The only three in oxides (Ga₂O₃ and ZnO) were all about 0.4 eV too shallow (34 to 71% of their depth). HSE06's gaps of GaN and AlN are 8% too narrow, and the other hybrids' 5 to 16% too wide. Oxides' gaps may be further off.", "relaxation_energies": "Missed. 20 were too large by 0.17 eV on average (53% of the measured mean), as an offset and not a factor, and the other hybrids' were larger still. In GaN about 0.07 eV of that comes from how the measured ones are defined. Changes within a host were good to 28%, and those over 0.1 eV had the right sign in 96% of pairs. Ten phonon energies were 37% too low, largely as they leave out the ions beyond the cell.", "light": "Missed. All 16 energies were too low, by 0.45 eV on average (17%; DD-r²SCAN's missed by 12% and HISS's by 11%) and by up to 1.3 in ZnO, though changes over 0.2 eV within a host all had the right sign. Ten widths in GaN were within 11% on average, but their order was unreliable.", "cross_sections": "Missed badly. 30 of 44 got a value. The 16 that release under three times their relaxation energy were off by a median factor of 10, and by up to 10⁵. The other 14 were off by a median factor of about 6,000, and by up to 10¹⁰ or more, nearly all too low, as were all 7 at attractive centres.", "barriers": "Missed. The cross-sections' own had a value for only 11, which missed by 0.02 eV on average, or as much as their size. Of the 16 classical barriers on the curves, 8 were under 0.1 eV, and the rest were 0.12 to 2.3 eV. So a high barrier or a small cross-section here doesn't show that the real capture is slow."}, "known_error": "A random sample, of 69 levels of 25 defects, was repeated in HSE06 in a cell about twice as large, at one k-point. In gaps over 2 eV the levels moved by 0.3% of the gap on average, the relaxation energies by 1.5% of their mean and the barriers by 5% of theirs. In narrower gaps those were 1.3%, 7% and 27%, the last mostly in a few cases. Cross-sections typically moved under twofold, but at worst by over 10⁵ (in Ge). By the later, fuller set of those repeats, about one in nine distances between the minima, and one in seven Huang–Rhys factors, moved by 10% or more. Searching 26 crossings in all coordinates changed their barriers by about 20% of their mean, and lowered 5 by over 0.1 eV. In a small cell, VASP's HSE06 repeated 172 sums of the two relaxation energies to 0.3% of their mean in the wider gaps, and to 0.5% in the narrower. In one more it ended in another electronic state, and was 55% higher. A barrier that rests on an extended curve is rough. Searching 47 defects again, with three times the random moves, found a state that was over 0.1 eV lower at 5 of their 154 stable charges (3%), all in oxides.", "definitions": "Q is the mass-weighted distance along the straight line from the higher charge's minimum (x = 0) to the lower's (x = 1). A charge's relaxation energy is its energy at the other's structure above its own minimum. Its phonon energy is from the cell's curvature along Q about that minimum, and its Huang–Rhys factor counts the phonons in its relaxation. A barrier on the curves is the least classical energy at which the two states meet, with the carrier at its band's edge. Tunnelling or a crossing off the line can make a real activation energy far lower, and a repulsive centre's field adds to it. Marcus's is (released − λ)²/4λ, for the mean relaxation energy λ, where the two are within twofold. A capture is inverted if it releases more than the final charge's relaxation energy. Light's energies are vertical ones, between the level and that band's edge. They're given where they lie in the gap and both charges keep the carrier on the defect, and don't show that it glows. A width is at half height, for a Gaussian. It takes one vibration along the line for all those in the cell, and so is narrower than they would give wherever soft and stiff ones both take part. A cross-section is for direct capture by many phonons alone, into one final structure, and is the coefficient over √(3kT/m), with the density-of-states mass. It leaves out capture through excited or hydrogen-like states, other vibrations, Auger capture and light, so a real one can be far larger. The carrier is taken to be in its band, though many oxides trap holes by themselves. A host's atom between the sites, with an empty site beside it, has sometimes just swung aside by about 1 Å, with its bonds whole. A small v is a vacancy.", "notes_with_values_in_HSE06_unless_they_name_another_method": ["Some of these results are doubtful; see the notes after them."], "band_gap_eV": {"HSE06": 2.86, "DD-r²SCAN": 3.99, "HISS": 4.05, "r²SCAN": 1.78}, "level_above_valence_band_eV": {"HSE06": 0.59, "DD-r²SCAN": 0.83, "HISS": 0.76, "r²SCAN": 0.47}, "distance_between_the_minima_u½Å": {"HSE06": 1.45, "DD-r²SCAN": 1.39, "HISS": 1.48, "r²SCAN": 1.41}, "longest_move_of_an_atom_Å": {"HSE06": 0.14, "DD-r²SCAN": 0.13, "HISS": 0.15, "r²SCAN": 0.11}, "part_of_each_relaxation_energy_from_ions_beyond_the_cell_eV": 0.28, "states": [{"charge": 1, "net_spin_μB": 3, "structure_in_HSE06": "One Fe lies on a 6-fold site of Sn, with 6 O at 1.89 to 1.92 Å.", "relaxation_energy_eV": {"HSE06": 0.76, "DD-r²SCAN": 0.73, "HISS": 0.79, "r²SCAN": 0.74}, "phonon_energy_meV": {"HSE06": 45, "DD-r²SCAN": 45, "HISS": 45, "r²SCAN": 46}, "Huang_Rhys_factor": {"HSE06": 14.0, "DD-r²SCAN": 13.0, "HISS": 15.0, "r²SCAN": 14.0}}, {"charge": 0, "net_spin_μB": 4, "structure_in_HSE06": "One Fe lies on a 6-fold site of Sn, with 6 O at 1.92 to 2.06 Å.", "relaxation_energy_eV": {"HSE06": 0.91, "DD-r²SCAN": 0.9, "HISS": 0.98, "r²SCAN": 0.84}, "phonon_energy_meV": {"HSE06": 50, "DD-r²SCAN": 52, "HISS": 51, "r²SCAN": 49}, "Huang_Rhys_factor": {"HSE06": 16.0, "DD-r²SCAN": 16.0, "HISS": 17.0, "r²SCAN": 15.0}}], "electron_capture": {"reaction": "Fe_Sn(+1) + e⁻ → Fe_Sn(0)", "centre": "attractive", "energy_released_eV": {"HSE06": 2.27, "DD-r²SCAN": 3.15, "HISS": 3.29, "r²SCAN": 1.31}, "barrier_rests_on_an_extended_curve_in": "HSE06, DD-r²SCAN, HISS and r²SCAN", "barrier_on_the_curves_eV": {"r²SCAN": 0.07}, "Marcus's_barrier_eV": {"HSE06": 0.62, "DD-r²SCAN": 1.68, "HISS": 1.65, "r²SCAN": 0.08}, "emitted_light_eV": {"HSE06": 1.36, "DD-r²SCAN": 2.26, "HISS": 2.32, "r²SCAN": 0.47}, "its_width_at_0_K_eV": {"HSE06": 0.57, "DD-r²SCAN": 0.57, "HISS": 0.59}, "absorbed_light_that_frees_the_carrier_eV": {"DD-r²SCAN": 3.89}, "doubts_on_the_cross_section": "An attractive centre often captures much faster through its hydrogen-like states.", "direct_multiphonon_cross_section_at_300_K_cm²": {"HSE06": 3.1e-19, "DD-r²SCAN": "under 1e-24", "HISS": "under 1e-24", "r²SCAN": 8.3e-16}, "in_HSE06": {"coupling_eV_per_u½Å": 0.016, "coupling_taken_at": "Fe_Sn(0)", "Sommerfeld_factor_at_300_K": 7.0, "coefficient_at_300_K_cm³_per_s": 7.7e-12, "cross_section_cm²": {"150 K": 1.5e-19, "450 K": 1e-18}, "its_activation_energy_near_300_K_eV": 0.06}}, "hole_capture": {"reaction": "Fe_Sn(0) + h⁺ → Fe_Sn(+1)", "centre": "neutral", "energy_released_eV": {"HSE06": 0.59, "DD-r²SCAN": 0.83, "HISS": 0.76, "r²SCAN": 0.47}, "barrier_rests_on_an_extended_curve_in": "DD-r²SCAN", "barrier_on_the_curves_eV": {"HSE06": 0.01, "DD-r²SCAN": 0.0, "HISS": 0.0, "r²SCAN": 0.03}, "Marcus's_barrier_eV": {"HSE06": 0.02, "DD-r²SCAN": 0.0, "HISS": 0.0, "r²SCAN": 0.03}, "emitted_light_eV": {"DD-r²SCAN": 0.1}, "absorbed_light_that_frees_the_carrier_eV": {"HSE06": 1.5, "DD-r²SCAN": 1.73, "HISS": 1.74, "r²SCAN": 1.31}, "doubts_on_the_cross_section": "The coupling along the line is very weak, as it is where symmetry forbids it, so other vibrations, or a band just past the edge, may carry the capture.", "direct_multiphonon_cross_section_at_300_K_cm²": {"HSE06": 1.1e-17, "DD-r²SCAN": 1.4e-17, "HISS": 1.6e-17, "r²SCAN": 5.1e-18}, "its_range_among_the_hybrids_in_decades": 0.2, "in_HSE06": {"coupling_eV_per_u½Å": 0.0017, "coupling_taken_at": "Fe_Sn(+1)", "Sommerfeld_factor_at_300_K": 1.0, "coefficient_at_300_K_cm³_per_s": 1e-10, "cross_section_cm²": {"150 K": 1.6e-17, "450 K": 7.9e-18}, "its_activation_energy_near_300_K_eV": -0.02}}, "agreement_between_methods": {"the_level_lies": {"in the gap's lower half": "HSE06, DD-r²SCAN, HISS and r²SCAN"}, "the_lower_barrier_on_the_curves_is": {"the hole's": "HSE06, DD-r²SCAN and HISS", "neither, within 0.05 eV or both too high": "r²SCAN"}, "the_electron's_capture_is": {"inverted": "HSE06, DD-r²SCAN, HISS and r²SCAN"}, "the_hole's_capture_is": {"not inverted": "HSE06, HISS and r²SCAN", "inverted": "DD-r²SCAN"}, "range_of_λ_among_the_hybrids_as_percent_of_its_mean": 8}, "atoms_in_HSE06": {"orbital_that_takes_the_carrier": "By Löwdin's projections at x = 0.5 and one k-point, which can make like atoms differ, it has 23% on Fe1 (mostly d), 20% on O5 (mostly p) and 20% on O6 (mostly p), and 3% on the half of the atoms that is furthest from the defect.", "bonds_and_near_distances_that_change_most_Å_from_+1_to_0": ["O5–Fe1 1.924 → 2.065", "O6–Fe1 1.924 → 2.065", "Sn1–O5 2.127 → 2.034", "Sn2–O5 2.127 → 2.034", "Sn4–O6 2.127 → 2.034", "Sn3–O6 2.127 → 2.034"], "columns": "atom | place at x = 0, in Å from the defect's middle | move to x = 1, in Å | moments at x = 0 and 1, in μB | Bader charges likewise", "nearest_atoms": ["Fe1 | 0.00 0.00 0.00 | 0.00 0.00 0.00 | 3.02 3.65 | 2.08 2.06", "O1 | -0.87 0.87 -1.44 | -0.01 0.01 -0.03 | 0.01 0.01 | -1.13 -1.19", "O2 | -0.87 0.87 1.44 | -0.01 0.01 0.03 | 0.01 0.01 | -1.13 -1.19", "O3 | 0.87 -0.87 1.44 | 0.01 -0.01 0.03 | 0.01 0.01 | -1.14 -1.19", "O4 | 0.87 -0.87 -1.44 | 0.01 -0.01 -0.02 | 0.01 0.01 | -1.14 -1.19", "O5 | 1.36 1.36 0.00 | 0.10 0.10 0.00 | -0.03 0.11 | -1.14 -1.28", "O6 | -1.36 -1.36 0.00 | -0.10 -0.10 0.00 | -0.03 0.11 | -1.14 -1.28", "Sn1 | 2.35 2.35 1.60 | 0.02 0.01 -0.02 | 0.00 0.01 | 2.63 2.63", "Sn2 | 2.35 2.35 -1.60 | 0.02 0.01 0.02 | 0.00 0.01 | 2.63 2.63", "Sn3 | -2.35 -2.35 -1.60 | -0.02 -0.01 0.02 | 0.00 0.01 | 2.63 2.63", "Sn4 | -2.35 -2.35 1.60 | -0.02 -0.01 -0.02 | 0.00 0.01 | 2.63 2.63", "O7 | 3.26 3.25 0.00 | 0.06 0.06 0.00 | -0.01 0.01 | -1.30 -1.32"]}, "curves_in_HSE06": {"columns": "x | Q in u½Å | the cell's energy in eV above its own minimum, of Fe_Sn(+1) | of Fe_Sn(0). Brackets mark a point that the curve leaves out, as one charge's electrons are changing their state there or before it, and a dash one that wasn't obtained.", "points": ["-2.03 | -2.94 | 2.641 | –", "-1.54 | -2.24 | 1.429 | –", "-1.05 | -1.52 | 0.620 | –", "-0.53 | -0.77 | 0.150 | (1.405)", "0.00 | 0.00 | 0.000 | 0.633", "0.25 | 0.36 | 0.031 | 0.354", "0.50 | 0.73 | 0.123 | 0.157", "0.75 | 1.09 | 0.272 | 0.039", "1.00 | 1.45 | 0.475 | 0.000", "1.47 | 2.14 | (0.860) | 0.140", "1.98 | 2.87 | – | 0.602", "2.49 | 3.61 | – | 1.405", "3.02 | 4.38 | – | 2.605"]}, "host_crystal": {"primitive_cell_Å": ["0.0000 0.0000 3.2007", "4.7596 0.0000 0.0000", "0.0000 4.7596 0.0000"], "supercell_matrix": [[-2, 2, -1], [2, -1, -2], [-2, -2, 1]], "nearest_image_Å": 12.4, "means_over_directions_in_r²SCAN": {"optical_permittivity": 4.12, "static_permittivity": 11.2, "mean_longitudinal_optical_phonon_meV": 79}, "masses_of_one_band_and_valley_in_HSE06": {"electron": {"density_of_states": 0.23, "harmonic_mean": 0.23}, "hole": {"density_of_states": 1.4, "harmonic_mean": 1.4}}}, "notes_on_the_results": {"notes_with_values_in_HSE06_unless_they_name_another_method": ["At the other charge's structure Fe_Sn(0) has a lower electronic state than the one whose values are given: by 0.18 eV in HSE06 (net spin 2 μB), 0.22 eV in HISS (net spin 2 μB) and 0.34 eV in r²SCAN (net spin 2 μB)."]}, "run_times": ["HSE06 relaxation and search for lower electronic states in our DFT code, 3 runs (120 atoms): 24 to 45 s each on one H100.", "HSE06 in our DFT code: both charges' relaxations, the points of both curves, and the searches for lower electronic states (120 atoms): 225 s on one H100.", "HSE06 relaxation of the perfect supercell, and band edges in the primitive cell, in our DFT code (120 atoms): 16 s on one H200.", "HSE06 electron–phonon couplings with the band edges in our DFT code (120 atoms): 124 s on one H100.", "DD-r²SCAN in our DFT code: both charges' relaxations, the points of both curves, and the searches for lower electronic states (120 atoms): 264 s on one H100.", "DD-r²SCAN relaxation of the perfect supercell, and band edges in the primitive cell, in our DFT code (120 atoms): 12 s on one H200.", "HISS in our DFT code: both charges' relaxations, the points of both curves, and the searches for lower electronic states (120 atoms): 274 s on one H100.", "HISS relaxation of the perfect supercell, and band edges in the primitive cell, in our DFT code (120 atoms): 22 s on one H200.", "r²SCAN in our DFT code: both charges' relaxations, the points of both curves, and the searches for lower electronic states (120 atoms): 984 s on 32 vCPUs (AMD EPYC 9755).", "r²SCAN relaxation of the perfect supercell, and band edges in the primitive cell, in our DFT code (120 atoms): 14 s on 32 vCPUs (Intel Xeon)."]}